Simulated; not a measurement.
{"formula": "Ca2CoSbO6", "space_group": "P2_1/m", "property": "altermagnetism and spin splitting", "method": {"name": "r²SCAN+U (U = 2.3 eV on Co)", "program": "dft", "known_error": "Its classing of a given order agreed with a second analysis for all 137 antiferromagnets in our tests, so it is as sure as the calculated order and structure."}, "notes": ["These values belong to the calculated collinear order, which may well not be the real one, and another order would have others.", "The values leave out spin–orbit coupling.", "The remaining notes are on the crystal's structure and ground state.", "In our tests on oxides, the gap in r²SCAN with a U missed measured ones by 0.5 eV on average, and was about as often too wide as too narrow.", "r²SCAN+U can choose the wrong magnetic order, or give one to a crystal that really has none."], "structure": {"cell": {"a": 5.445, "b": 7.593, "c": 5.613, "beta": 90.16}, "sites": [["Ca", "2e", 0.0172, 0.25, 0.4349], ["Ca", "2e", 0.4907, 0.25, 0.9552], ["Co", "2a", 0, 0, 0], ["Sb", "2d", 0.5, 0, 0.5], ["O", "2e", 0.6033, 0.25, 0.5335], ["O", "2e", 0.9258, 0.25, 0.0198], ["O", "4f", 0.2084, 0.046, 0.6957], ["O", "4f", 0.3072, 0.049, 0.2098]], "relaxed_in": "r²SCAN+U (U = 2.3 eV on Co)", "starting_structure": "a calculated one from the Alexandria database"}, "values": {"is_altermagnet": false, "largest_spin_moment_within_a_sphere_μB": 2.97, "best_other_order_less_best_altermagnet_meV_per_magnetic_atom": -4.5}, "ground_state": {"method": "r²SCAN+U", "program": "dft", "energy_above_hull_meV_per_atom": 41, "magnetic_order": "antiferromagnetic", "kind_of_order_is_decided_in_this_method": false}, "notes_on_the_results": {"notes": ["In the calculated order, spins are opposed in all of the Co–Co pairs at 3.80 Å and in all at 5.44 Å. The real crystal's pattern can be another.", "It isn't an altermagnet, since a translation takes one spin's atoms to the other's, which makes the two spins' bands the same at every k-point. Of the orders that were searched, the best altermagnet lies 4.5 meV per Co higher. That compares the best order of each sort on the structure and k-points of the search's rougher runs, and so leaves out what each gains by relaxing."]}}